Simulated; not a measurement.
{"property": "binding energies and charge levels of a defect pair", "host": "diamond", "formula": "C", "space_group": "Fd-3m", "defect": "S on a site of C next to Si on a site of C", "symbol": "S_C–Si_C", "method": "The defects' values and the gaps are calculated by DFT, and not measured. The main ones are the hybrid HSE06's, with r²SCAN's beside them where those were obtained. The program is the DFT code, a plane-wave PAW code, at 420 eV, with one mean-value k-point in each supercell. In every functional the cell is held at r²SCAN's lattice, and the host's sites and the distances between them are r²SCAN's. At each charge r²SCAN relaxed many starts in the small cell (sites, bonds made or broken, spins and random moves), and the best of those in the main cell. HSE06 then relaxed the best few at the charges that might be stable, with further starts where a carrier might settle on one atom. In the main cell the lowest states' energies add r²SCAN's change from that k-point to a 2×2×2 mesh. Charged cells have Kumagai and Oba's correction (Phys. Rev. B 89, 195205), by our own code, with the static permittivity. Band edges are the perfect crystal's in the same functional, a hybrid's from a coarse mesh plus r²SCAN's change to a fine one, and they aren't shifted to the measured gap. As a check of the size, r²SCAN's lowest structures were relaxed again in the large cell. There is no spin–orbit coupling, dispersion term or vibrational energy. Each run's spin is collinear and fixed. Open shells with no net spin were tried only on dangling bonds in a covalent crystal, or where some moments had turned over by themselves. Holes on separate anions were mostly tried only with parallel spins, so their net spin is undecided.", "known_error": "Against 60 measured levels of pairs, most of them in Si and none a deep one in an oxide, this method's HSE06 missed by 0.09 eV on average and by at most 0.42, so close levels or spins may be in the wrong order, and 14 of the 60 came out metastable or at or beyond a band's edge. Against 18 measured binding energies HSE06 missed by 0.21 eV on average and by at most 0.74, nearly always binding too strongly. Other functionals' values weren't checked against measurements. Levels in wide-gap oxides and nitrides are probably less sure, since they move with the share of exact exchange. The large cell moved about 95% of r²SCAN's levels and bindings by 0.09 eV or less, though it tends to move a layered host's further. Searching 61 defects again, with three times the random moves, found a lower state in HSE06 for 5 of them, by 0.2 to 0.5 eV, and at 7 of 183 stable charges.", "definitions": "The two parts are nearest neighbours of their kinds of site, and an interstitial lies beside its partner or on an atom beside it. A binding energy is the separate parts' energy less the pair's, so it's positive where they attract. At a fixed charge the parts share it in the cheapest way that their counted states allow, which may leave a hole (h⁺) or an electron (e⁻) to the crystal. At a given Fermi level each has its own stable charge, and electrons come and go at that level. A neutral defect is the lowest of its neutral state and its charged ones with their carriers given to the crystal, at the band's edge or self-trapped. Each charge has the lowest sites, shape and spin that were found for it, so a level may join states on unlike sites. Levels are thermodynamic. Stable charges, structures and unlabelled values are HSE06's. A level at or just beyond an edge is of a localised state, and may lie inside the real gap, above all where HSE06's is too narrow. Another functional's values are for the same charges, from its own valence band, and may lie outside its own gap. They're left out where no such state was obtained in it, or its lowest isn't counted. A state isn't counted if a carrier has over 30% of its weight spread on the far half of the atoms, so shallow, hydrogen-like levels are missing, and such a donor or acceptor shows as charged across the gap. Nor is one in which the host breaks down at an extreme charge, by joining its anions with more holes than the parts bring or by further atoms leaving their sites, though most that have a milder charge's shape do count, as do most pairs with v_O at +2. Such states weren't searched in full. A state's energy is its cell's less the perfect cell's, with its electrons exchanged at the valence band's top and no reservoir for its atoms. Its nearest atoms are in Å from its middle. An atom's moment is the spin in its share of the cell, which can be a neighbour's dangling bond's. A small v is a vacancy.", "notes_with_values_in_HSE06_unless_they_name_another_method": [], "band_gap_eV": {"HSE06": 5.3, "r2SCAN": 4.36}, "binding_energies": {"at_fixed_charge": [{"reaction": "S_C(+2) + Si_C(0) → S_C–Si_C(+2)", "binding_eV": {"HSE06": -0.53, "r2SCAN": -0.55, "r2SCAN_in_the_large_cell": -0.52}}, {"reaction": "S_C(+1) + Si_C(0) → S_C–Si_C(+1)", "binding_eV": {"HSE06": -0.59, "r2SCAN": -0.65, "r2SCAN_in_the_large_cell": -0.6}}, {"reaction": "S_C(0) + Si_C(0) → S_C–Si_C(0)", "binding_eV": {"HSE06": -0.2, "r2SCAN": -0.24, "r2SCAN_in_the_large_cell": -0.21}}, {"reaction": "S_C(-1) + Si_C(0) → S_C–Si_C(-1)", "binding_eV": {"HSE06": -0.01, "r2SCAN": -0.14, "r2SCAN_in_the_large_cell": -0.17}}], "by_fermi_level_in_HSE06": [{"fermi_level": "the valence band's top", "reaction": "S_C(+2) + Si_C(0) → S_C–Si_C(+2)", "binding_eV": {"HSE06": -0.53}}, {"fermi_level": "mid-gap", "reaction": "S_C(+1) + Si_C(0) → S_C–Si_C(+1)", "binding_eV": {"HSE06": -0.59}}, {"fermi_level": "the conduction band's bottom", "reaction": "S_C(-1) + Si_C(0) → S_C–Si_C(-1)", "binding_eV": {"HSE06": -0.01}}], "between_neutral_defects_in_HSE06": {"binding_eV": {"HSE06": -0.2}, "with_their_carriers_in_the_crystal": []}, "further_apart_in_r2SCAN": {"charge": 2, "about": "Some pairings beyond nearest neighbours, on the nearest pair's kinds of site, each relaxed once at its spin, with no search. A negative energy means that it's bound more strongly.", "pairings": [{"sites_apart_Å": 2.52, "energy_above_the_nearest_pair_eV": {"r2SCAN": -0.68}}, {"sites_apart_Å": 2.95, "energy_above_the_nearest_pair_eV": {"r2SCAN": -0.61}}, {"sites_apart_Å": 3.56, "energy_above_the_nearest_pair_eV": {"r2SCAN": -0.54}}]}}, "stable_charges_in_HSE06": [2, 1, 0, -1], "charge_transition_levels": [{"transition": "(+2/+1)", "above_valence_band_eV": {"HSE06": 2.53, "r2SCAN": 1.98, "r2SCAN_in_the_large_cell": 1.94}, "below_conduction_band_in_HSE06_eV": 2.78}, {"transition": "(+1/0)", "above_valence_band_eV": {"HSE06": 3.37, "r2SCAN": 2.87, "r2SCAN_in_the_large_cell": 2.82}, "below_conduction_band_in_HSE06_eV": 1.93}, {"transition": "(0/-1)", "above_valence_band_eV": {"HSE06": 5.02, "r2SCAN": 4.33, "r2SCAN_in_the_large_cell": 4.34}, "below_conduction_band_in_HSE06_eV": 0.28}], "parts_alone": {"S_C": {"stable_charges_in_HSE06": [2, 1, 0, -1], "charge_transition_levels": [{"transition": "(+2/+1)", "above_valence_band_eV": {"HSE06": 2.47, "r2SCAN": 1.88, "r2SCAN_in_the_large_cell": 1.86}, "below_conduction_band_in_HSE06_eV": 2.84}, {"transition": "(+1/0)", "above_valence_band_eV": {"HSE06": 3.76, "r2SCAN": 3.28, "r2SCAN_in_the_large_cell": 3.21}, "below_conduction_band_in_HSE06_eV": 1.54}, {"transition": "(0/-1)", "above_valence_band_eV": {"HSE06": 5.21, "r2SCAN": 4.43, "r2SCAN_in_the_large_cell": 4.38}, "below_conduction_band_in_HSE06_eV": 0.09}]}, "Si_C": {"stable_charges_in_HSE06": [0], "charge_transition_levels": []}}, "states": [{"method": "HSE06, with r²SCAN's change to the finer mesh in its energy", "charge": 2, "stable_for_fermi_levels_eV": [0.0, 2.53], "net_spin_μB": 0, "structure": "One S lies on a 4-fold site of C, with 3 C at 1.69 Å and 1 Si at 1.98 Å. One Si lies 0.33 Å from a 4-fold site of C, with 3 C at 1.70 Å and 1 S at 1.98 Å. Those two atoms are 1.98 Å apart.", "energy_eV": {"HSE06": -1027.498}, "of_which_Kumagai_Oba_correction_eV": 1.582, "nearest_atoms": ["S -0.57 0.57 -0.57", "Si 0.57 -0.57 0.57", "C 0.47 1.51 -1.51", "C -1.51 -0.47 -1.51", "C -1.51 1.51 0.47", "C -0.66 -1.40 1.40", "C 1.40 0.66 1.40", "C 1.40 -1.40 -0.66"]}, {"method": "HSE06, with r²SCAN's change to the finer mesh in its energy", "charge": 1, "stable_for_fermi_levels_eV": [2.53, 3.37], "net_spin_μB": 1, "structure": "One Si lies on a 4-fold site of C, with 3 C at 1.70 to 1.71 Å and 1 S at 1.96 Å. One S lies on a 4-fold site of C, with 3 C at 1.71 Å and 1 Si at 1.96 Å. Those two atoms are 1.96 Å apart. Its largest moments, in μB, are 0.33 on S, 0.20 on C and 0.20 on C.", "energy_eV": {"HSE06": -1024.972}, "of_which_Kumagai_Oba_correction_eV": 0.484, "nearest_atoms": ["Si -0.55 0.55 -0.60", "S 0.55 -0.55 0.60", "C -1.46 1.46 0.52", "C 0.59 1.45 -1.50", "C -1.45 -0.59 -1.50", "C 1.44 -1.44 -0.57", "C -0.62 -1.55 1.36", "C 1.55 0.62 1.36"]}, {"method": "HSE06, with r²SCAN's change to the finer mesh in its energy", "charge": 0, "stable_for_fermi_levels_eV": [3.37, 5.02], "net_spin_μB": 0, "structure": "One Si lies on a 4-fold site of C, with 3 C at 1.70 to 1.72 Å and 1 S at 1.95 Å. One S lies 0.38 Å from a 4-fold site of C, with 3 C at 1.72 to 1.75 Å and 1 Si at 1.95 Å. Those two atoms are 1.95 Å apart.", "energy_eV": {"HSE06": -1021.601}, "of_which_Kumagai_Oba_correction_eV": 0, "nearest_atoms": ["Si -0.52 0.52 -0.64", "S 0.52 -0.52 0.64", "C -1.48 1.48 0.40", "C 1.58 0.69 1.23", "C -0.69 -1.58 1.23", "C -1.46 -0.56 -1.59", "C 0.56 1.46 -1.59", "C 1.39 -1.39 -0.62"], "next_state_found": {"method": "HSE06, with r²SCAN's change to the finer mesh in its energy", "higher_by_eV": {"HSE06": 0.09}, "net_spin_μB": 0, "structure": "One Si lies 0.79 Å from a 4-fold site of C, with 6 C at 1.64 to 2.22 Å and 1 S at 2.15 Å. One S lies on a 4-fold site of C, with 4 C at 1.72 to 1.96 Å and 1 Si at 2.15 Å. Those two atoms are 2.15 Å apart. Of the host's other atoms, these have drawn apart: C–C from 1.54 to 2.43 Å."}}, {"method": "HSE06, with r²SCAN's change to the finer mesh in its energy", "charge": -1, "stable_for_fermi_levels_eV": [5.02, 5.3], "net_spin_μB": 1, "structure": "One Si lies on a 4-fold site of C, with 3 C at 1.72 to 1.73 Å and 1 S at 1.93 Å. One S lies 0.48 Å from a 4-fold site of C, with 5 C at 1.72 to 2.24 Å and 1 Si at 1.93 Å. Those two atoms are 1.93 Å apart. Its largest moments, in μB, are 0.39 on C and 0.27 on S.", "energy_eV": {"HSE06": -1016.577}, "of_which_Kumagai_Oba_correction_eV": 0.119, "nearest_atoms": ["Si -0.49 0.49 -0.66", "S 0.49 -0.49 0.66", "C -0.75 -1.55 1.21", "C 1.55 0.75 1.21", "C -1.49 1.49 0.33", "C -1.47 -0.54 -1.66", "C 0.54 1.47 -1.66", "C 1.43 -1.43 -0.85"], "next_state_found": {"method": "HSE06", "higher_by_eV": {"HSE06": 0.32}, "net_spin_μB": 1, "structure": "One Si lies 0.73 Å from a 4-fold site of C, with 4 C at 1.64 to 1.88 Å and 1 S at 2.06 Å. One S lies on a 4-fold site of C, with 4 C at 1.76 to 2.01 Å and 1 Si at 2.06 Å. Those two atoms are 2.06 Å apart. Of the host's other atoms, these have drawn apart: C–C from 1.54 to 2.41 Å. Its largest moments, in μB, are 0.31 on S and 0.13 on C."}}, {"method": "HSE06, with r²SCAN's change to the finer mesh in its energy", "charge": -2, "stable_for_fermi_levels_eV": null, "net_spin_μB": 0, "structure": "One Si lies on a 4-fold site of C, with 3 C at 1.74 to 1.75 Å and 1 S at 1.92 Å. One S lies 0.58 Å from a 4-fold site of C, with 5 C at 1.70 to 2.20 Å and 1 Si at 1.92 Å. Those two atoms are 1.92 Å apart.", "energy_eV": {"HSE06": -1010.903}, "of_which_Kumagai_Oba_correction_eV": 0.823}], "search": {"charges_tried": [-2, -1, 0, 1, 2, 3, 4], "r2SCAN_relaxations_in_the_small_cell": 243, "r2SCAN_relaxations_in_the_main_cell": 17, "HSE06_relaxations": 11}, "host_crystal": {"lattice": "relaxed in r²SCAN", "primitive_cell_Å": ["0.0000 1.7800 -1.7800", "-1.7800 -1.7800 0.0000", "0.0000 1.7800 1.7800"], "atoms_Å": ["C -1.3350 0.4450 -1.3350", "C -0.4450 1.3350 1.3350"], "static_permittivity_in_r2SCAN_xx_yy_zz": [5.8, 5.8, 5.8], "supercells": {"small": {"atoms": 96, "nearest_image_Å": 8.7}, "main": {"atoms": 216, "nearest_image_Å": 10.7, "matrix": [[-3, 0, 3], [-3, 0, -3], [-3, -6, -3]], "k_point": [0.23, -0.23, -0.25]}, "large": {"atoms": 512, "nearest_image_Å": 14.2}}}, "run_times": ["search of many r²SCAN relaxations, four at a time, in the small cell, 10 runs (96 atoms): 195 to 613 s each on 16 vCPUs (AMD EPYC).", "r²SCAN relaxation, in the main cell, 21 runs: 29 to 115 s each on 8 vCPUs (AMD EPYC).", "HSE06 band edges, in the primitive cell (2 atoms): 8 s on 32 vCPUs (AMD EPYC).", "r²SCAN band edges, in the primitive cell, 2 runs (2 atoms): 6 to 27 s each on 32 vCPUs (AMD EPYC).", "HSE06 relaxation, in the main cell, 12 runs: 4 to 11 s each on one H100.", "r²SCAN single point, in the main cell on 2×2×2 k-points, 17 runs: 29 to 88 s each on 16 vCPUs (AMD EPYC, Intel Xeon).", "r²SCAN single point, in the main cell, 6 runs: 20 to 44 s each on 8 vCPUs (AMD EPYC).", "r²SCAN relaxation, in the large cell: 44 s on 32 vCPUs (AMD EPYC).", "r²SCAN relaxation, in the large cell, 4 runs: 5 to 10 s each on one H100."]}